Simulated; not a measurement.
{"formula": "La2NiPt6B", "space_group": "R-3m", "property": "electric field gradients and quadrupole couplings", "method": {"name": "r²SCAN", "program": "our DFT code", "known_error": "These runs use our DFT code's usual PAW data, as the ground state did."}, "notes": ["The gradients are for atoms at rest. Vzz is the tensor's principal value of largest size. A coupling is the size of eQVzz/h, for the isotope's tabulated quadrupole moment Q (Stone, IAEA, INDC(NDS)-0833, 2021).", "Spin–orbit coupling is left out, which can move the gradients at and beside Pt. In our tests it moved some heavy elements' by next to nothing, and Bi's in Bi₂Se₃ by over half.", "We haven't compared a gradient at Pt with measurement, so the known error doesn't cover it.", "The gradients are those of the magnetic state, whose order, uneven filling of the orbitals or slight distortion can give a site a gradient or an asymmetry that the structure's symmetry forbids. Where it makes a site's atoms differ, the largest is given. An NQR line leaves out the hyperfine field of that order, which would split it.", "The remaining notes are on the crystal's structure and ground state.", "r²SCAN can give a metal moments that are too large, or that the real one lacks, and can choose the wrong order."], "caution": "Some of these results are doubtful; see the notes after them.", "values": {"sites": {"La": {"Vzz_1e21_V_per_m2": 3.19, "asymmetry": 0.0, "isotope": "139La", "quadrupole_coupling_size_MHz": 15.9, "highest_NQR_line_MHz": 3.41}, "Ni": {"Vzz_1e21_V_per_m2": -3.42, "asymmetry": 0.0, "isotope": "61Ni", "quadrupole_coupling_size_MHz": 13.4, "highest_NQR_line_MHz": 6.69}, "Pt": {"Vzz_1e21_V_per_m2": -25.0, "asymmetry": 0.22, "Vzz_axis": "at 13° to its shortest bond (to B)"}, "B": {"Vzz_1e21_V_per_m2": -0.08, "asymmetry": 0.0, "isotope": "11B", "quadrupole_coupling_size_MHz": 0.08, "highest_NQR_line_MHz": 0.04}}}, "structure": {"cell": {"a": 5.687, "c": 19.418}, "sites": [["La", "6c", 0, 0, 0.2879], ["Ni", "3a", 0, 0, 0], ["Pt", "18h", 0.1584, 0.8416, 0.1044], ["B", "3b", 0, 0, 0.5]], "relaxed_in": "r²SCAN", "starting_structure": "a calculated one from the Alexandria database"}, "ground_state": {"method": "r²SCAN", "program": "our DFT code", "energy_above_hull_meV_per_atom": 50, "magnetic_order": "antiferromagnetic", "kind_of_order_is_decided_in_this_method": false}, "notes_on_the_results": {"notes": ["By Löwdin's projections in our DFT code, Pt's d orbitals hold 8.95 electrons, and dxy + dx²−y² − (dxz + dyz)/2 − dz² is +0.23, with z along the axis of Vzz. These counts move charge from anions to cations, so they compare only between sites with like neighbours, and to about 0.03 electron. A positive imbalance makes Vzz more positive, but uneven p orbitals, which aren't counted, often outweigh it.", "The gradient at Pt is what is left of large parts that cancel.", "The gradient at Ni is less sure than the known error says. In our repeats of gradients over 0.3 × 10²¹ V/m² that passed our other checks, our DFT code's and VASP's sizes differed by over a quarter at 17 of 48 sites of Ni, against 4% of the sites of most other elements.", "At La, Ni and B, a coarser mesh of k-points may change the gradient by up to a quarter, or by 0.04 × 10²¹ V/m² where it is small.", "The remaining notes are on the crystal's structure and ground state.", "The magnetic order is undecided, since the lowest states are too close to rank with confidence.", "Against the structure on which the magnetic orders were first compared, the lowest one's relaxation strains the crystal by up to 1.3%."]}, "run_times": {"this_property": ["Our DFT code, r²SCAN single point with electric field gradients (20 atoms, 675 k-points, spin-polarised): 3.7 min on 16 vCPUs (Intel Xeon).", "Our DFT code, r²SCAN single point with electric field gradients on a coarser k-mesh as a check (20 atoms, 338 k-points, spin-polarised): 56 s on 16 vCPUs (Intel Xeon).", "Our DFT code, r²SCAN single point (20 atoms, 512 k-points, spin-polarised): 2.2 min on 16 vCPUs (AMD EPYC).", "Together these used 1.8 vCPU-hours."]}}